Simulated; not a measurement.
{"formula": "Sc6SnSe3S2", "space_group": "C2/m", "property": "electric field gradients and quadrupole couplings", "method": {"name": "r²SCAN", "program": "dft", "known_error": "In our tests on 74 crystals, 83 quadrupole couplings of various elements lay typically 10% from the measured ones, and within 25% four times in five, though small ones can be far off."}, "notes": ["The gradients are for atoms at rest. Vzz is the tensor's principal value of largest size. A coupling is the size of eQVzz/h, for the isotope's tabulated quadrupole moment Q (Stone, IAEA, INDC(NDS)-0833, 2021). A site's number counts its element's sites in the structure's order.", "Spin–orbit coupling is left out, which can move the gradients at and beside Sn. In our tests it moved some heavy elements' by next to nothing, and Bi's in Bi₂Se₃ by over half."], "caution": "Some of these results are doubtful; see the notes after them.", "structure": {"cell": {"a": 16.886, "b": 3.827, "c": 7.778, "beta": 103.47}, "sites": [["Sc", "4i", 0.172, 0, 0.1099], ["Sc", "4i", 0.1754, 0, 0.5713], ["Sc", "4i", 0.492, 0, 0.7364], ["Sn", "2a", 0, 0, 0], ["Se", "2c", 0, 0, 0.5], ["Se", "4i", 0.3355, 0, 0.168], ["S", "4i", 0.3321, 0, 0.6613]], "relaxed_in": "r²SCAN", "starting_structure": "a calculated one from the Alexandria database"}, "values": {"sites": {"Sc1": {"Vzz_1e21_V_per_m2": -2.57, "asymmetry": 0.1, "Vzz_axis": "along its bonds to Se and Sn", "isotope": "45Sc", "quadrupole_coupling_size_MHz": 13.7, "highest_NQR_line_MHz": 2.93}, "Sc2": {"Vzz_1e21_V_per_m2": 0.06, "asymmetry": 1.0, "isotope": "45Sc", "quadrupole_coupling_size_MHz": 0.336, "highest_NQR_line_MHz": 0.064}, "Sc3": {"Vzz_1e21_V_per_m2": 3.04, "asymmetry": 0.07, "Vzz_axis": "along its bonds to S and Se", "isotope": "45Sc", "quadrupole_coupling_size_MHz": 16.2, "highest_NQR_line_MHz": 3.46}, "Sn": {"Vzz_1e21_V_per_m2": -5.08, "asymmetry": 0.86}, "Se1": {"Vzz_1e21_V_per_m2": 4.41, "asymmetry": 0.81}, "Se2": {"Vzz_1e21_V_per_m2": 2.7, "asymmetry": 0.4}, "S": {"Vzz_1e21_V_per_m2": -0.57, "asymmetry": 0.63, "isotope": "33S", "quadrupole_coupling_size_MHz": 0.952, "highest_NQR_line_MHz": 0.506}}}, "ground_state": {"method": "r²SCAN", "program": "dft", "energy_above_hull_meV_per_atom": 82, "magnetic_order": "none"}, "notes_on_the_results": {"notes": ["At Sn, Se1, Se2 and S, a coarser mesh of k-points may change the gradient by up to a quarter, or by 0.04 × 10²¹ V/m² where it is small.", "Where the asymmetry is near 1, Vzz's sign and axis say little."]}, "run_times": {"this_property": ["r²SCAN single point with electric field gradients, 2 runs (12 atoms): 20 s (392 k-points) and 39 s (864 k-points) on 16 vCPUs (Intel Xeon)."]}}